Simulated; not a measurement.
{"formula": "SrNbP", "space_group": "P4/nmm", "property": "plasma frequency and Fermi velocity", "method": {"name": "r²SCAN+rVV10", "program": "The DFT code and BoltzTraP2 26.3.1", "known_error": "In our tests on 28 metals, its plasma frequencies missed the measured ones by 13% in the median and were mostly too high, most of all in the magnets Fe and FeSn, at 1.7 and 2.6 times the measured."}, "notes": ["BoltzTraP2 interpolated the bands from 5484 irreducible k-points. The sums over the Fermi surface are at 300 K, without spin–orbit coupling. The plasma frequency is Drude's, unscreened. All electrons are taken to have one mean free path λ, which isn't calculated. Correlations that make electrons heavier are left out."], "structure": {"origin_choice": 2, "cell": {"a": 3.921, "c": 10.147}, "sites": [["Sr", "2c", 0.25, 0.25, 0.3077], ["Nb", "2a", 0.75, 0.25, 0], ["P", "2c", 0.25, 0.25, 0.8297]], "relaxed_in": "r²SCAN+rVV10", "starting_structure": "a calculated one from the Open Quantum Materials Database"}, "values": {"plasma_frequency_eV": 2.31, "rms_fermi_velocity_1e5_m_per_s": 4.84, "resistivity_times_mean_free_path_1e-16_ohm_m2": 49.3, "lowest_plasma_frequency_eV": 0.92, "highest_plasma_frequency_eV": 2.75, "resistivity_times_mean_free_path_along_best_axis_1e-16_ohm_m2": 35.4, "resistivity_times_mean_free_path_along_worst_axis_1e-16_ohm_m2": 224}, "ground_state": {"method": "r²SCAN+rVV10", "program": "dft", "energy_above_hull_meV_per_atom": 101, "magnetic_order": "none"}, "notes_on_the_results": {"notes": ["The plasma frequency is 2.75 eV in the ab plane and 0.92 along c, with a root mean square of 2.31. On their own k-mesh, these sums have 0.23 states per eV and atom at the Fermi level.", "The resistivity times λ is 35.4 × 10⁻¹⁶ Ω m² in the ab plane and 224 along c, with a harmonic mean of 49.3."]}, "run_times": {"this_property": ["r²SCAN+rVV10 single point with band energies (6 atoms, 294 k-points, bands at 56 k-points): 11 s on 4 vCPUs (Intel Xeon).", "r²SCAN+rVV10 single point with band energies, 11 runs (6 atoms, 294 k-points): from 5 s (bands at 140 k-points) to 25 s (bands at 2,100 k-points) on 16 vCPUs, summing to 2.1 min.", "BoltzTraP2, band interpolation and Boltzmann transport, 5 runs (6 atoms, 4 bands): from 3 s (56 irreducible k-points) to 35 s (2,100 irreducible k-points) on 4 vCPUs (AMD EPYC), summing to 51 s.", "BoltzTraP2, band interpolation and Boltzmann transport (6 atoms, 4 bands, 5,484 irreducible k-points): 2.5 min on 32 vCPUs (AMD EPYC).", "Together these used 1.9 vCPU-hours."]}}